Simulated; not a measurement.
{"formula": "Ta2Nb2Ru", "space_group": "I4/mmm", "property": "Mössbauer parameters", "of": {"nucleus": "99Ru"}, "method": {"name": "r²SCAN", "program": "dft", "known_error": "In our tests its isomer shifts missed 11 measured ones by 0.06 mm/s on average, of a range of 1.9."}, "notes": ["The parameters are for atoms at rest. Velocities are for the γ ray of 89.4 keV. The coupling is eQVzz, for the excited level's tabulated quadrupole moment Q of +231 mb (Stone, IAEA, INDC(NDS)-0833, 2021).", "The isomer shift is against Ru metal, from the density at the nucleus by a straight line that is fitted to the measured shifts of 11 sites. Four of those are complex ions, which we calculated in salts of our own choice. We haven't compared this nucleus's calculated couplings with measured ones.", "Spin–orbit coupling is left out, which can move the gradients at and beside Ta. In our tests it moved some heavy elements' by next to nothing, and Bi's in Bi₂Se₃ by over half."], "values": {"sites": {"Ru": {"isomer_shift_mm_per_s": -0.05, "quadrupole_coupling_mm_per_s": -0.64, "Vzz_1e21_V_per_m2": -8.31, "asymmetry": 0, "Vzz_axis": "along c"}}}, "structure": {"cell": {"a": 3.216, "c": 16.413}, "sites": [["Ta", "4e", 0, 0, 0.4036], ["Nb", "4e", 0, 0, 0.2004], ["Ru", "2a", 0, 0, 0]], "relaxed_in": "r²SCAN", "starting_structure": "a calculated one from the Alexandria database"}, "ground_state": {"method": "r²SCAN", "program": "dft", "energy_above_hull_meV_per_atom": 0, "magnetic_order": "none"}, "notes_on_the_results": {"notes": ["By Löwdin's projections, Ru's d orbitals hold 7.32 electrons, and dxy + dx²−y² − (dxz + dyz)/2 − dz² is −0.01, with z along the axis of Vzz. These counts move charge from anions to cations, so they compare only between sites with like neighbours, and to about 0.03 electron. A positive imbalance makes Vzz more positive, but uneven p orbitals, which aren't counted, often outweigh it."]}, "run_times": {"this_property": ["r²SCAN single point with electric field gradients (5 atoms, 5,400 k-points): 8 s on 16 vCPUs (AMD EPYC).", "r²SCAN single point with electric field gradients (5 atoms, 2,304 k-points): 16 s on 4 vCPUs (AMD EPYC).", "r²SCAN single point (5 atoms, 1,125 k-points): 11 s on 4 vCPUs (AMD EPYC).", "Together these used 3.9 vCPU-minutes."]}}